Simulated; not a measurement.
{"formula": "K3NdP2S8", "space_group": "P2_1/c", "property": "relaxed structure and formation energy", "method": {"name": "r²SCAN+rVV10", "program": "our DFT code"}, "notes": ["The hull is built from a list of measured and predicted phases of these elements, in the same method. Most of those were relaxed by a learned potential and then loosely by DFT, which in a few left the potential's cell as it was.", "A label such as K1 counts that element's sites, in the structure's order.", "Our list of phases has no other structure of this formula, so none was compared.", "Nd is calculated as trivalent, with its 4f electrons held in the core, so their moment and levels are left out. Its PAW file is pslibrary's, regenerated with an added f projector that was set by agreement with VASP.", "Holding 4f in the core leaves false steps in formation energy from one lanthanide to the next. The energy above the hull mostly cancels these steps. A frozen 4f shell overstates the lanthanides' contraction. In our r²SCAN tests against measured cells, insulators' volumes were typically 2% too large with Pr or Nd and 1 to 2% too small with Dy to Tm, against 0.5% too large with Y, La or Lu.", "The gap in r²SCAN+rVV10 is usually too narrow, but the 4f levels that are left out, above all Pr's and Tb's, can really lie inside a wide gap, and make the real one narrower still."], "values": {"formation_energy_eV_per_atom": -1.257, "energy_above_hull_meV_per_atom": 0, "band_gap_eV": 2.75, "gap_is_direct": true, "least_direct_gap_eV": 2.75, "density_g_per_cm3": 2.67, "volume_Å3_per_atom": 25.73, "magnetic_order_without_4f_moments": "none", "dimensions_of_bonding": 3, "is_polar": false, "nearest_neighbours_Å": {"P–S": 2.0, "Nd–S": 2.86, "K–S": 3.12}, "neighbours": {"K1": "8 S at 3.24 to 3.79 Å [2 more S at 4.29 to 4.30 Å]", "K2": "8 S at 3.12 to 3.62 Å [1 more S at 3.88 Å]", "K3": "9 S at 3.18 to 3.74 Å [1 more S at 4.34 Å]", "Nd": "9 S at 2.86 to 3.38 Å and 1 P at 3.31 Å [1 more P at 3.56 Å]", "P1": "4 S (1 at 2.01, 2 at 2.05 and 1 at 2.08 Å)", "P2": "4 S at 2.00 to 2.07 Å and 1 Nd at 3.31 Å", "S1 and S8": "1 P at 2.07 to 2.08 Å, 2 Nd at 2.95 to 3.22 Å and 2 K at 3.31 to 3.62 Å", "S2": "1 P at 2.01 Å and 4 K at 3.13 to 3.24 Å", "S3, S4 and S5": "1 P at 2.04 to 2.05 Å, 1 Nd at 2.86 to 2.93 Å and 3 K at 3.19 to 3.70 Å", "S6": "1 P at 2.00 Å and 5 K at 3.12 to 3.79 Å", "S7": "1 P at 2.06 Å, 2 Nd at 3.17 and 3.38 Å and 3 K (1 at 3.21, 1 at 3.38 and 1 at 3.61 Å)"}, "shortest_distances_of_other_pairs_Å": {"K–P": 3.57}, "lowest_mixture_of_other_formulas": [{"formula": "K9NdP4S16", "space_group": "C2/c", "share_of_atoms": 0.536, "formation_energy_eV_per_atom": -1.231, "structure_is_from": "the Materials Project"}, {"formula": "K3Nd3P4S16", "space_group": "C2/c", "share_of_atoms": 0.464, "formation_energy_eV_per_atom": -1.273, "structure_is_from": "the Materials Project"}], "energy_above_that_mixture_meV_per_atom": -7}, "measured": ["Measured at 220 K: a = 9.180 Å, b = 16.880 Å, c = 9.483 Å and β = 90.20° (Wu and Bensch, Inorganic Chemistry, 2008; COD 4305270). The relaxed volume is 1.9% smaller. In the measured cell, the relaxed fractional coordinates put every atom within 0.09 Å of its measured place.", "Measured: volume 26.24 Å³/atom (220 K, diffraction)."], "structure": {"cell": {"a": 9.086, "b": 16.766, "c": 9.46, "beta": 89.63}, "sites": [["K", "4e", 0.1221, 0.2127, 0.1239], ["K", "4e", 0.2321, 0.0298, 0.5164], ["K", "4e", 0.3801, 0.7056, 0.8734], ["Nd", "4e", 0.2735, 0.5151, 0.4714], ["P", "4e", 0.0247, 0.5986, 0.724], ["P", "4e", 0.4927, 0.1024, 0.2486], ["S", "4e", 0.0423, 0.0225, 0.181], ["S", "4e", 0.0671, 0.6259, 0.9262], ["S", "4e", 0.1621, 0.66, 0.5908], ["S", "4e", 0.189, 0.1278, 0.8205], ["S", "4e", 0.2875, 0.6179, 0.2211], ["S", "4e", 0.3737, 0.1777, 0.3679], ["S", "4e", 0.4481, 0.5177, 0.7602], ["S", "4e", 0.461, 0.1241, 0.0358]], "relaxed_in": "r²SCAN+rVV10", "before_relaxation": {"source": "a measured one from the Crystallography Open Database", "space_group": "P2_1/c", "cell": {"a": 9.18, "b": 16.88, "c": 9.483, "beta": 90.2}, "sites": [["K", "4e", 0.117, 0.2122, 0.1313], ["K", "4e", 0.2304, 0.0293, 0.5162], ["K", "4e", 0.3784, 0.7066, 0.8751], ["Nd", "4e", 0.2712, 0.5148, 0.4749], ["P", "4e", 0.0239, 0.5989, 0.7222], ["P", "4e", 0.4949, 0.1009, 0.2465], ["S", "4e", 0.0417, 0.021, 0.1819], ["S", "4e", 0.0657, 0.626, 0.9244], ["S", "4e", 0.1614, 0.6587, 0.5921], ["S", "4e", 0.1864, 0.1282, 0.8257], ["S", "4e", 0.2874, 0.6151, 0.2227], ["S", "4e", 0.3795, 0.1765, 0.3634], ["S", "4e", 0.4462, 0.5167, 0.762], ["S", "4e", 0.464, 0.1215, 0.0344]]}}, "notes_on_the_results": {"notes": ["DFT reaches this structure both by itself and after a learned potential has taken the relaxation's first steps. No distortion of lower symmetry was looked for, except any that an order of spins or orbitals brings, so the crystal may be unstable against one.", "Through its 9 S, Nd shares faces with 1 Nd and 1 P, and edges with 1 Nd and 3 P. Through its 4 S, P1 shares edges with 2 Nd. Through its 4 S, P2 shares a face with 1 Nd, and an edge with 1 Nd. That count leaves out K.", "The formation energy is relative to bcc K, double hcp Nd, black P (measured enthalpies usually start from red P or else from white P, which lies higher) and orthorhombic S₈.", "The relaxed crystal is itself among the listed phases, one from the Materials Project, and the Materials Project or the COD lists a sample in its space group.", "No moments survive from a start with parallel spins.", "The band gap is direct, at a point near k = (0.47, 0.04, −0.46). Here k is in the reciprocal axes of the conventional cell."], "on_the_method": {"known_error": "On compounds with a large volume per atom in our tests, it missed measured formation enthalpies by 0.06 eV per atom and volumes by 1.7% on average. Its competing phases and elements may have used any of our builds. Put on one zero, their energies agreed within 0.13 meV per atom in nine of ten, but about one magnetic run in fifty ended in another state."}}, "run_times": {"relaxation_and_ground_state": ["The learned potential PET-OMat, first guess at the structure, which DFT may not use (56 atoms): 14 s on 4 vCPUs (AMD EPYC).", "Our DFT code, r²SCAN+rVV10 single point, 3 runs (56 atoms): from 26 s to 34 s (both of those: 8 k-points, spin-polarised) on 16 vCPUs (AMD EPYC), summing to 86 s.", "Our DFT code, r²SCAN+rVV10 relaxation, 3 runs (56 atoms): from 11 s (8 k-points, 2 steps) to 42 s (8 k-points, 8 steps) on 16 vCPUs (AMD EPYC), summing to 74 s.", "Our DFT code, r²SCAN+rVV10 single point with band energies, 4 runs (56 atoms, 8 k-points): from 28 s (bands at 15 k-points) to 68 s (bands at 60 k-points) on 16 vCPUs (AMD EPYC), summing to 2.8 min.", "Together these used 89 vCPU-minutes."]}}